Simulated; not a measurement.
{"formula": "Sc4As3Te", "space_group": "P6_3/mmc", "property": "surface energy and work function", "of": {"face": "(1 0 -1 1)", "terminations": ["Te, with Sc at 0.65 Å, Sc at 0.87 Å, Sc at 1.38 Å, As at 1.82 Å, As at 1.97 Å, ScAs at 2.71 Å, Sc at 3.30 Å, Te at 3.38 Å, As at 3.66 Å and Sc at 4.03 Å beneath it as cut", "Te, with Sc at 0.87 Å, Sc at 1.38 Å, As at 1.82 Å, ScAs at 2.71 Å, Te at 3.38 Å, As at 3.66 Å and Sc at 4.03 Å beneath it as cut"]}, "method": {"name": "r²SCAN on a slab", "program": "dft", "known_error": "In our r²SCAN tests, work functions were 0.2 eV too low on average and up to 0.7 (37 faces of 16 crystals), and five elements' mean surface energies within 21% of measurement; compounds' are untested."}, "notes": ["The surface stress is rough: in our test on one face of a metal, it went from 0.8 to 1.9 N/m with the mesh and the thickness.", "The cut isn't flat, but goes round some atoms.", "The cut breaks 12.7 Sc–As (2.67 to 2.78 Å) and 3.9 Sc–Te (2.98 Å) bonds per nm², for the two new faces together.", "The slab's two sides differ, so its energy and stress are their means, and any pair of numbers is in the order of the terminations.", "The slab is bare and stoichiometric. A learned potential (PET-OMat) chose its cut and starting positions, from which r²SCAN relaxed it, with its middle held. A reconstruction may have been missed, and no other thickness was tried.", "The values leave out spin–orbit coupling."], "caution": "The crystal's structure or ground state is in some doubt; see the notes after the results.", "values": {"mean_surface_energy_J_per_m2": 1.09, "work_function_eV": [3.57, 4.04], "mean_tensile_surface_stress_averaged_over_directions_N_per_m": 1.3, "outer_atoms_move_out_from_slab_middle_A": [{"Te": 0.17}, {"Te": 0.08}]}, "structure": {"cell": {"a": 3.939, "c": 25.781}, "sites": [["Sc", "4e", 0, 0, 0.1751], ["Sc", "4f", "1/3", "2/3", 0.0585], ["As", "2a", 0, 0, 0], ["As", "4f", "1/3", "2/3", 0.6206], ["Te", "2c", "1/3", "2/3", 0.25]], "relaxed_in": "r²SCAN", "starting_structure": "a guess, made by putting other elements into another crystal's structure, and relaxing or resizing it with learned potentials", "slab": {"atoms": 64, "thickness_A": 13.5, "surface_cell": {"a": 3.94, "b": 26.08, "gamma": 85.7}}}, "ground_state": {"method": "r²SCAN", "program": "dft", "energy_above_hull_meV_per_atom": 1, "magnetic_order": "none"}, "notes_on_the_results": {"notes": ["The remaining notes are on the crystal's structure and ground state.", "Learned potentials relaxed some other structures of this formula and put them higher, and DFT didn't calculate them, so one may still be lower."]}, "run_times": {"this_property": ["The learned potential PET-OMat, first guess at the structure, which DFT may not use (16 atoms): 10 s on 4 vCPUs (Intel Xeon).", "The learned potential PET-OMat, screening and relaxations of candidate slabs, 4 runs: from 45 s (at most 112 atoms, 1 face) to 3.2 min (at most 112 atoms, 13 faces) on 16 vCPUs (AMD EPYC), summing to 8.3 min.", "r²SCAN relaxation in a fixed cell, 3 runs (cell with vacuum): from 49 s (32 atoms, 60 k-points, 4 steps) to 4.9 min (64 atoms, 20 k-points, 6 steps) on 16 vCPUs, summing to 7.3 min.", "r²SCAN single point, 6 runs: from 30 s (32 atoms, 336 k-points) to 11 min (64 atoms, 42 k-points, cell with vacuum) on 16 vCPUs, summing to 15 min.", "Together these used 8.2 vCPU-hours.", "These runs were for 3 cuts of its faces together."]}}